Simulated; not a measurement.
{"subject": "Diffusion of one Ru adatom on one layer of pseudomorphic Ta on Mo(110)", "series": ["Adatoms on one layer of pseudomorphic Ta on Mo(110), in which the adatom changes", "Ru adatoms on Mo(110), with a pseudomorphic cap beneath them, in which the cap changes"], "substrate": "The cell has Mo₄₈Ta₁₆ and one adatom, in 10.89 × 10.89 Å at 109°, and is 22.2 Å high. It was cut from the bcc crystal (a = 3.143 Å in r²SCAN+rVV10), with close-packed rows along x, and its lowest 32 atoms are held. The added element's arrangement is a chosen model, begun on the sites that continue the metal's own stacking, and wasn't compared with others, such as mixed, clustered or misfitted ones. The clean slab was relaxed in each semilocal method, also from one random shake, which found nothing lower by over 0.02 eV. No other reconstruction was tried, whatever the real face does.", "method": {"r²SCAN+rVV10": "Plane-wave PAW in the DFT code, with a cutoff of 450 eV (the middle of a smooth one), 3 × 3 k-points centred on Γ, Gaussian smearing of 0.15 eV extrapolated to zero, and a dipole correction. Sites and saddles were run without spin, unless a test of each found a lower magnetic state. Each site and saddle is converged to 0.03 eV/Å on DFT's own forces, and each saddle's DFT curvature along its path is negative or nearly zero, unless a doubt says otherwise. Forces had an SCF tolerance of 1e-6 eV an atom, which is looser than the default. Each energy had the default, and the program's search for lower electronic states.", "PBEsol": "Converged in the same way at its own lattice constant (-0.4%), with a cutoff of 420 eV. Its points began at r²SCAN+rVV10's, and it had no search of its own for other sites or paths.", "RPBE": "Converged in the same way at its own lattice constant (+1.0%), with a cutoff of 420 eV. Its points began at r²SCAN+rVV10's, and it had no search of its own for other sites or paths.", "search": "The learned potential PET-MAD-S v1.6.0 and then PET-OMAD-S v1.0.0, corrected to this case's 10 r²SCAN+rVV10 points, proposed the structures. From 6 unlike places it found 1 site and traced 2 paths between sites, and 2 exchanges with one surface atom, of which DFT followed the lowest if it came within about 0.6 eV of the hops. Every energy here is DFT's, but which sites a saddle joins, and the stability of each point in other directions, rest on that corrected potential. An exchange that DFT didn't follow can still end far below the adatom's lowest site.", "left_out": "The energies have no zero-point or thermal part, and no spin–orbit coupling. The cell is neutral, and the surface has no defects but those named."}, "known_errors": ["No measurement on a strained, capped, alloyed or partly covered metal was compared. Against 87 measured barriers on flat faces, mostly of metals, r²SCAN+rVV10's median error is 26% (0.08 eV), more often too high than too low, which misses our mark of 20%. Between cases that share an adatom or a substrate and differ by over 0.1 eV, it has the right order in 169 of 186 pairs, with a mean error of 47% of the mean difference. The measurements have errors too, and those of different laboratories sometimes differ severalfold. On the 67 that all three have, the median errors are 25% in r²SCAN+rVV10, 26% in PBEsol and 19% in RPBE.", "Against 26 measured adsorption energies of metal atoms, nearly all on metals, r²SCAN+rVV10's median error is 26% (0.53 eV; always guessing the measured median gives 15%), and it binds too strongly in 21. That misses our mark of 10%.", "A harder search from other starts, begun on another potential, was made for 24 random cases of this sort. It changed none of 31 barriers by over 0.03 eV, and 2 more had a value in only one of the searches. Rearranged structures are only met by chance, and it met one over 0.1 eV below the usual search's lowest in 1 of those cases. In one its lowest site was 1.6 eV (20%) higher.", "In 15 random cases on flat metals, two more layers with a finer k-mesh and more vacuum changed barriers by a mean of 0.01 eV (2% of their mean size) and at most 0.03 eV, and adsorption energies by a mean of 0.04 eV (1% or less of their mean size) and at most 0.14 eV. In 1 case the larger cell gave no barrier. In one more the two cells' lowest sites were unlike structures, 2.8 eV apart.", "In 11 random cases on flat metals, a wider cell changed barriers by a mean of 0.01 eV (3% of their mean size) and at most 0.07 eV, and adsorption energies by a mean of 0.04 eV (1% of their mean size) and at most 0.11 eV. In one more the two cells' lowest sites were unlike structures, 1.1 eV apart."], "meanings": "An adsorption energy is from the clean slab and the free atom, and is negative where the atom binds. A barrier for hopping is the highest saddle on the lowest route that was found from the adatom's lowest site to a copy of it, less that site's energy. A structure counts as rearranged, and not as a site, if an atom of the slab has left its place, or if the adatom lies over 2 Å below where it would touch the slab from above (by covalent radii).", "energies_eV": {"barrier for hopping, in the easiest direction": {"r²SCAN+rVV10": 0.708, "PBEsol": 0.721, "RPBE": 0.682}, "adsorption energy": {"r²SCAN+rVV10": -6.565, "PBEsol": -7.45, "RPBE": -6.084}}, "agreement_between_methods": ["The barrier for hopping spans 0.039 eV among these 3 methods, or 6% of their mean size.", "The adsorption energy spans 1.366 eV among these 3 methods, or 20% of their mean size.", "They agree on the sign of each energy that more than one of them gives."], "rates_per_second": {"about": "At 25, 100, 250 and 400 °C, for crossing one copy of that saddle from the site that its barrier counts from, by transition-state theory with no tunnelling or recrossing. Every method takes r²SCAN+rVV10's prefactors, which treat the adatom alone, on a held slab, as a quantum harmonic oscillator. The prefactors haven't been checked against measurements, and an error of 0.1 eV in a barrier changes a rate 49-fold at 25 °C and 5.6-fold at 400 °C.", "hopping, in the easiest direction": {"prefactor": "1.9e12, 1.9e12, 1.9e12, 1.9e12 (from vibrations of 1.9, 4.3 and 7.0 THz at the site, and 4.1 and 7.1 THz across the saddle)", "r²SCAN+rVV10": "2.1e0, 5.3e2, 2.9e5, 9.6e6", "PBEsol": "1.2e0, 3.5e2, 2.2e5, 7.7e6", "RPBE": "5.7e0, 1.2e3, 5.2e5, 1.5e7", "fastest_over_slowest": "4.6, 3.4, 2.4, 2"}}, "routes_in_r²SCAN+rVV10": {"barrier for hopping, in the easiest direction": "Routes of this height span the whole plane. On the corrected potential one of them has 1 move, of 2.7 Å, and advances by (-0.9, 2.6) Å."}, "sites_and_saddles_in_r²SCAN+rVV10": {"lowest site": {"place": "a long bridge (the lattice's own site)", "nearest_neighbours_A": "2 Ta at 2.42, 2 Ta at 2.78", "height_over_the_clean_slab's_outermost_atom_A": 1.81, "most_displaced_atom_of_the_slab": "Ta, by 0.10 Å", "adatom's_Bader_charge_e": -0.94, "adatom's_Hirshfeld_moment_muB": 0.0, "change_in_the_work_function_eV": -0.28, "atoms_around_the_adatom_A": "Ru 0.00 0.00 0.00; Ta -0.93 -1.31 -1.82; Ta 0.93 1.31 -1.82; Ta -1.78 1.26 -1.72; Ta 1.78 -1.26 -1.72; Mo 0.00 0.00 -4.07"}, "saddle of the hop": {"energy_over_the_lowest_site_eV": 0.708, "place": "a short bridge", "nearest_neighbours_A": "2 Ta at 2.37", "height_over_the_clean_slab's_outermost_atom_A": 1.86, "most_displaced_atom_of_the_slab": "Ta, by 0.13 Å", "adatom's_Bader_charge_e": -0.86, "adatom's_Hirshfeld_moment_muB": 0.0, "change_in_the_work_function_eV": -0.26, "adatom's_rough_share_of_the_motion_along_the_path": 0.95, "atoms_around_the_adatom_A": "Ru 0.00 0.00 0.00; Ta -1.43 0.01 -1.89; Ta 1.43 0.00 -1.89; Ta -0.43 -2.49 -1.76; Ta 0.43 2.49 -1.76; Ta 2.30 -2.59 -1.82; Ta -2.30 2.59 -1.82"}}, "clean_surface": {"work_function_eV": {"r²SCAN+rVV10": 4.97, "PBEsol": 4.87, "RPBE": 4.64}, "top_layer's_d_band_centre_from_the_Fermi_level_eV": {"r²SCAN+rVV10": {"Ta": 1.08}}}, "free_atom": {"moment_muB": {"r²SCAN+rVV10": 4.0, "PBEsol": 4.0, "RPBE": 4.0}}, "run_times": ["r²SCAN+rVV10 relaxation of a bulk metal in the DFT code (1 atoms): 9 s on 8 vCPUs (AMD EPYC).", "r²SCAN+rVV10 relaxation of a clean slab (64 atoms): 520 s on 16 vCPUs (AMD EPYC).", "search for sites and paths on the learned potential PET-MAD-S v1.6.0 (65 atoms): 191 s on 8 vCPUs (AMD EPYC).", "r²SCAN+rVV10 single points that steer the search in the DFT code, 3 runs (65 atoms): 50 to 480 s each on 16 vCPUs (AMD EPYC, Intel Xeon).", "search for sites and paths on the learned potential PET-OMAD-S v1.0.0, corrected to the DFT points so far, 2 runs (65 atoms): 126 to 133 s each on 8 vCPUs (AMD EPYC).", "r²SCAN+rVV10 points that settle a minimum, and its search for lower states, in the DFT code (65 atoms): 614 s on 16 vCPUs (AMD EPYC).", "r²SCAN+rVV10 points that settle a saddle, and its search for lower states, in the DFT code (65 atoms): 1,263 s on 16 vCPUs (Intel Xeon).", "r²SCAN+rVV10 single point of a clean slab, with the search for lower states, in the DFT code (64 atoms): 601 s on 16 vCPUs (AMD EPYC).", "r²SCAN+rVV10 states of a free atom in the DFT code (1 atoms): 40 s on 8 vCPUs (AMD EPYC).", "r²SCAN+rVV10 single points for the adatom's vibrations in the DFT code, 2 runs (65 atoms): 288 to 476 s each on 16 vCPUs (AMD EPYC, Intel Xeon).", "PBEsol relaxation of a bulk metal in the DFT code (1 atoms): 7 s on 8 vCPUs (AMD EPYC).", "PBEsol relaxation of a clean slab, 2 runs (64 atoms): 19 to 266 s each on 16 vCPUs (AMD EPYC).", "PBEsol single point of a clean slab, with the search for lower states, in the DFT code (64 atoms): 254 s on 16 vCPUs (AMD EPYC).", "PBEsol states of a free atom in the DFT code (1 atoms): 14 s on 8 vCPUs (AMD EPYC).", "PBEsol points that settle a minimum, and its search for lower states, in the DFT code (65 atoms): 435 s on 16 vCPUs (AMD EPYC).", "PBEsol points that settle a saddle, and its search for lower states, in the DFT code (65 atoms): 331 s on 16 vCPUs (AMD EPYC).", "RPBE relaxation of a bulk metal in the DFT code (1 atoms): 7 s on 8 vCPUs (AMD EPYC).", "RPBE relaxation of a clean slab, 2 runs (64 atoms): 15 to 262 s each on 16 vCPUs (AMD EPYC).", "RPBE single point of a clean slab, with the search for lower states, in the DFT code (64 atoms): 332 s on 16 vCPUs (AMD EPYC).", "RPBE states of a free atom in the DFT code (1 atoms): 16 s on 8 vCPUs (AMD EPYC).", "RPBE points that settle a minimum, and its search for lower states, in the DFT code (65 atoms): 601 s on 16 vCPUs (Intel Xeon).", "RPBE points that settle a saddle, and its search for lower states, in the DFT code (65 atoms): 283 s on 16 vCPUs (AMD EPYC)."]}